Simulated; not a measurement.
{"formula": "Cr3PdB3", "space_group": "Cmcm", "property": "altermagnetism and spin splitting", "method": {"name": "r²SCAN", "program": "dft", "known_error": "Its classing of a given order agreed with a second analysis for all 137 antiferromagnets in our tests, so it is as sure as the calculated order and structure."}, "notes": ["The remaining notes are on the crystal's structure and ground state.", "r²SCAN puts the magnetic metals Cr, Fe and Co too low in energy beside many of their compounds, so one that has been made can seem unstable, most of all where that element is among its competing phases.", "r²SCAN can give a metal moments that are too large, or that the real one lacks, and can choose the wrong order."], "values": {"is_altermagnet": false, "largest_spin_moment_within_a_sphere_μB": 2.31, "best_other_order_less_best_altermagnet_meV_per_magnetic_atom": -122}, "structure": {"cell": {"a": 3.176, "b": 8.191, "c": 10.811}, "sites": [["Cr", "4c", 0, 0.0037, 0.25], ["Cr", "8f", 0, 0.2906, 0.1189], ["Pd", "4a", 0, 0, 0], ["B", "4c", 0, 0.7155, 0.25], ["B", "8f", 0, 0.4038, 0.6168]], "relaxed_in": "r²SCAN", "starting_structure": "a guess, made by putting other elements into a known structure and scaling its cell"}, "ground_state": {"method": "r²SCAN", "program": "dft", "energy_above_hull_meV_per_atom": 191, "magnetic_order": "antiferromagnetic"}, "notes_on_the_results": {"notes": ["In the calculated order, spins are opposed in all of the Cr1–Cr2 pairs at 2.75 Å and in none of the Cr2–Cr2 pairs at 2.83 Å. An element's sites are numbered as they come in the structure. The real crystal's pattern can be another.", "It isn't an altermagnet, since an inversion takes one spin's atoms to the other's, which makes the two spins' bands the same at every k-point. Of the orders that were searched, the best altermagnet lies 122 meV per Cr higher. That compares the best order of each sort on the structure and k-points of the search's rougher runs, and so leaves out what each gains by relaxing."]}}